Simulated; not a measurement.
{"formula": "CsNa3U4Mo2O20", "space_group": "P-1", "property": "refractive index and optical absorption", "method": {"name": "r²SCAN by independent particles, moved to HSE06's gap, without excitons, local fields, phonons or spin–orbit coupling", "program": "dft", "known_error": "In our tests on 54 crystals with direct gaps over 1.2 eV, it missed the refractive index measured below the gap by 3% on average, while Abbe numbers were about a quarter too high, and absorption near the edge was often only half the measured."}, "notes": ["The onsets share the error of HSE06's gap.", "The remaining notes are on the crystal's structure and ground state.", "Where empty 5f levels set the gap, that in r²SCAN can be far narrower than a hybrid functional's, and we haven't tested it against measurement.", "With spin–orbit coupling a gap in r²SCAN is usually too narrow, so it needn't be nearer the real one than the gap without."], "caution": "Some of these results are doubtful; see the notes after them.", "values": {"refractive_index_at_long_wavelengths": 1.93, "electronic_permittivity": 3.74, "refractive_index_at_589_nm": 1.99, "refractive_index_at_589_nm_by_polarisation": {"at 11° from c": 1.98, "at 25° from a": 1.99, "at 31° from b": 2.0}, "birefringence_at_long_wavelengths": 0.044, "birefringence_at_589_nm": 0.024, "abbe_number": 22, "onset_of_direct_absorption_at_1_per_μm_eV": 3.79, "onset_above_band_gap_eV": 0.13, "onset_of_direct_absorption_at_10_per_μm_eV": 4.05, "direct_absorption_at_589_nm_per_μm": 0, "efficiency_of_an_ideal_solar_cell_0.5_μm_thick_by_direct_absorption_percent": 0.3}, "structure": {"cell": {"a": 6.509, "b": 6.915, "c": 11.394, "alpha": 84.61, "beta": 76.43, "gamma": 80.3}, "sites": [["Cs", "1a", 0, 0, 0], ["Na", "1b", 0, 0, 0.5], ["Na", "2i", 0.0559, 0.4773, 0.6663], ["U", "2i", 0.462, 0.7641, 0.2454], ["U", "2i", 0.4932, 0.258, 0.4345], ["Mo", "2i", 0.3928, 0.3214, 0.1008], ["O", "2i", 0.1249, 0.4041, 0.116], ["O", "2i", 0.1741, 0.7703, 0.3002], ["O", "2i", 0.1978, 0.3081, 0.4675], ["O", "2i", 0.2129, 0.7871, 0.6084], ["O", "2i", 0.2528, 0.2474, 0.8149], ["O", "2i", 0.4085, 0.0635, 0.1289], ["O", "2i", 0.4379, 0.6618, 0.0521], ["O", "2i", 0.4565, 0.4214, 0.6033], ["O", "2i", 0.4653, 0.9574, 0.3929], ["O", "2i", 0.4837, 0.3895, 0.2271]], "relaxed_in": "r²SCAN", "starting_structure": "a calculated one from the Materials Project"}, "ground_state": {"method": "r²SCAN", "program": "dft", "energy_above_hull_meV_per_atom": 0, "magnetic_order": "none"}, "notes_on_the_results": {"notes": ["Every transition is moved up by 1.51 eV, which makes the least direct gap 3.69 eV, as in HSE06. The band gap in HSE06 is 3.66 eV, and without phonons nothing is absorbed between the two.", "The transition across r²SCAN's least direct gap, at Γ, is forbidden or nearly so: its Kane energy 2|p|²/m is under 0.01 eV. The first transition at that point whose mean Kane energy is 1 eV or more lies 3.02 eV higher.", "Some polarisation reaches 1 per μm at 3.76 eV, and at 4.51 eV all of them do, a spread of 0.74 eV. The first polarisation lies at 17° from c and the last nearly perpendicular to the bc plane, 87° apart.", "Up to 11 eV, the mean ε₂, smoothed, has peaks of 2.4 at 4.6 eV, 2.5 at 5.2 eV, 3.0 at 6.4 eV and 3.4 at 8.6 eV.", "With an empty 5f shell, the real absorption can begin far under HSE06's gap. UO₃'s begins about 1 eV under it (Wei et al., Chem. Sci. 16, 6744, 2025), and uranyl salts absorb from 2.5 eV (Skrodzki et al., Sci. Rep. 8, 11629, 2018), though our HSE06 gives UO₂F₂ a gap of 5.0 eV. If p, d or f levels of uranium form a band edge, spin–orbit coupling mixes them, which can brighten a weak or forbidden transition, though not one that parity forbids, and can shrink the spread between polarisations. r²SCAN misplaces the f levels of uranium, so the transitions from or to them are unreliable.", "Spin–orbit coupling, which is left out, narrows the least direct gap by 0.41 eV, and may move the onsets by as much.", "A uranyl group also absorbs light from about 2.5 eV (Skrodzki et al., 2018, Sci. Rep. 8, 11629), by an excitation within the group, which a band gap leaves out."]}, "run_times": {"this_property": ["HSE06 single point with band energies (30 atoms, 24 k-points, bands at 7 k-points): 5.2 min on 32 vCPUs (AMD EPYC).", "r²SCAN single point with independent-particle optics, 2 runs (30 atoms, 32 k-points): 43 s (1 k-point for the optics, 103 empty bands) and 8.0 min (158 empty bands) on 16 vCPUs (AMD EPYC).", "Together these used 5.1 vCPU-hours."]}}